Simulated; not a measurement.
{"formula": "Mg2Ni4Si3", "space_group": "Cmce", "property": "Bader charges", "method": {"name": "r²SCAN, with Bader's analysis of the density", "program": "our DFT code", "known_error": "In our tests on over 100 crystals, our DFT code's and VASP's mean charges of an element differed by 0.01 e in the median, and by about 0.3 e at most, in perchlorates, where our DFT code's match a calculation with all the electrons."}, "notes": ["Sites are numbered by element in the order of the structure's list, and are given only where an element's atoms differ by 0.05 e or more.", "A Bader charge is not an oxidation state: in a salt it's usually smaller, and in an alloy it also counts how the atoms share the space.", "Our own script averages the atoms' charges, and gives any maximum of the density on a bond between two like atoms of a non-metal or metalloid to those atoms.", "Electrons between the atoms, as in an electride, count as an atom's unless the density has a maximum there."], "structure": {"cell": {"a": 5.016, "b": 13.758, "c": 6.673}, "sites": [["Mg", "8f", 0, 0.0951, 0.398], ["Ni", "8e", 0.25, 0.4295, 0.25], ["Ni", "8f", 0, 0.176, 0.0154], ["Si", "4a", 0, 0, 0], ["Si", "8e", 0.25, 0.2624, 0.25]], "relaxed_in": "r²SCAN", "starting_structure": "a calculated one from the Alexandria database"}, "values": {"mean_charges_e": {"Mg": 1.63, "Ni": -0.8, "Si": -0.02}, "charges_of_unlike_sites_e": {"Ni1": -0.84, "Ni2": -0.76, "Si1": -0.25, "Si2": 0.1}, "mean_basin_volumes_Å3": {"Mg": 5.5, "Ni": 15.0, "Si": 14.7}}, "ground_state": {"method": "r²SCAN", "program": "our DFT code", "energy_above_hull_meV_per_atom": 24, "magnetic_order": "none"}, "run_times": {"this_property": ["Our DFT code, r²SCAN single point with Bader charges (18 atoms, 420 k-points): 27 s on 16 vCPUs (AMD EPYC)."]}}